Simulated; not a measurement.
{"formula": "Na3Sb", "space_group": "P6_3/mmc", "property": "relaxed structure and ground state", "method": {"name": "vdW-DF-cx", "program": "VASP 6.6.1", "in_general": "The crystal is relaxed with density functional theory in VASP, a plane-wave PAW code, using vdW-DF-cx, a nonlocal van der Waals functional, with spin. DFT starts from a learned potential's guess (PET-MAD or PET-OMat) where that lies near the starting structure, and from the starting structure too where the guess goes far. A few collinear magnetic orders are tried wherever a moment survives, and the relaxation keeps the starting symmetry unless such an order lowers it. All this is at 0 K, for perfectly ordered crystals, without zero-point energy, spin–orbit coupling or a Hubbard U. VASP gives the energies, forces and stresses, and our own optimiser moves the atoms and the cell, with the stress corrected for the finite cutoff."}, "values": {"volume_Å3_per_atom": 29.67, "density_g_per_cm3": 2.67, "formation_energy_eV_per_atom": -0.438, "band_gap_eV": 0.46, "least_direct_gap_eV": 0.46, "magnetic_order": "none"}, "structure": {"cell": {"a": 5.361, "c": 9.535}, "sites": [["Na", "2b", 0, 0, 0.25], ["Na", "4f", "1/3", "2/3", 0.5822], ["Sb", "2c", "1/3", "2/3", 0.25]], "relaxed_in": "vdW-DF-cx", "starting_structure": "a measured one from the Crystallography Open Database", "before_relaxation": {"space_group": "P6_3/mmc", "cell": {"a": 5.355, "c": 9.496}, "sites": [["Na", "2b", 0, 0, 0.25], ["Na", "4f", "1/3", "2/3", 0.583], ["Sb", "2c", "1/3", "2/3", 0.25]]}}, "measured": ["Measured at an unlisted temperature: a = 5.355 Å and c = 9.496 Å (Zeitschrift für Physikalische Chemie, Abteilung B: Chemie der Elementarprozesse, Aufbau der Materie 37, 323, 1937; COD 1010292). Cells that old were often given in kX units, and so may be 0.2% too short. The relaxed volume is 0.6% larger. In the measured cell, the relaxed fractional coordinates put every atom within 0.01 Å of its measured place."], "notes_on_the_results": {"notes": ["Relaxed Na₃Sb: space group P6_3/mmc, 8 atoms in the primitive cell, 29.67 Å³ per atom, 2.67 g/cm³", "Neighbours: Na1 has 3 Sb at 3.10 Å and 6 Na at 3.48 Å. Na2 has 4 Sb (1 at 3.17 and 3 at 3.48 Å) and 7 Na (1 at 3.20, 3 at 3.47 and 3 at 3.48 Å). Sb has 11 Na (3 at 3.10, 2 at 3.17 and 6 at 3.48 Å).", "Formation energy: −0.438 eV per atom, from bcc Na (space group Im-3m) and rhombohedral Sb (space group R-3m).", "Magnetism: no moments survive from a start with parallel spins.", "Band gap (vdW-DF-cx): 0.46 eV, direct, at Γ."]}, "run_times": {"this_calculation": ["VASP, vdW-DF-cx single point, 2 runs (8 atoms): 47 s (32 k-points, spin-polarised, light settings) and 51 s (144 k-points) on 16 vCPUs (AMD EPYC).", "The learned potential PET-OMat, finite-difference Hessian to precondition DFT's relaxation (8 atoms): 10 s on 4 vCPUs (AMD EPYC).", "VASP, vdW-DF-cx relaxation (8 atoms, 75 k-points, 3 steps): 80 s on 16 vCPUs (AMD EPYC).", "VASP, vdW-DF-cx single point with band energies (8 atoms, 144 k-points, bands at 67 k-points): 1.7 min on 16 vCPUs (AMD EPYC).", "Together these used 75 vCPU-minutes."]}}